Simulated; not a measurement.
{"title": "Si in place of Ga, by its depth in GaN(11-20)", "sort": "surface segregation", "process": "epitaxy on GaN from the vapour, or its doping, pretreatment or contamination", "equation": "Si (deep) + Ga (shallow) → Si (shallow) + Ga (deep)", "surface": "GaN(11-20): the unreconstructed a-plane. It is clean.", "series": [{"series": "surface segregation, as the face changes (dopant: Si; its sublattice: cation sites; crystal: GaN; cover: none)", "what_changes": "the face", "here": "(11-20)"}, {"series": "surface segregation, as the dopant changes (its sublattice: cation sites; crystal: GaN; face: (11-20); cover: none)", "what_changes": "the dopant", "here": "Si"}, {"series": "surface segregation, as the crystal changes (dopant: Si; its sublattice: cation sites; face: (11-20); cover: none)", "what_changes": "the crystal", "here": "GaN"}], "method": {"slab": "The slab has 8 atomic layers, and was built at the bulk's r²SCAN+rVV10 lattice constants. Its lowest layer is held, as is the underside's ending of H. The top's reconstruction and cover were chosen, and weren't tested against others. The dopant was relaxed from the lattice's sites, and from those with four neighbours in the lattice also with one bond stretched. No other form, such as an interstitial, was searched for. For this record DFT relaxed all but the 32 held atoms of the slab's 144 (Ga₆₃SiN₆₄H₁₆), in a periodic cell of 11.01 by 10.35 Å at 90° (1.14 nm²) that is 25 Å high.", "dft": "Plane-wave PAW DFT in our DFT code, with a cutoff of 510 eV (around which the plane waves fade out), a 2×2 mesh of k-points shifted from Γ by 0.5 and 0.5 of a step, Gaussian smearing of 0.02 eV and a dipole correction. Structures were converged on r²SCAN+rVV10's own forces, to 0.03 eV/Å unless a doubt says otherwise, by our optimiser, in which a learned potential only chooses the next point. Each energy is then a single point with a search for lower electronic states, magnetic ones included. The values in HSE06-D3(BJ), rev-vdW-DF2, RPBE and ωB97M-V are such single points on r²SCAN+rVV10's structures, and not those methods' own minima or saddles. RPBE has no dispersion term, so can put a state that dispersion binds, as it does a large adsorbed molecule, far too high.", "search": "Each slab was relaxed by DFT from the built lattice, with no search for rebuilt forms, so a lower form may exist.", "warnings": "The optimiser's points go through the program's interface for dynamics, which can warn of a trajectory's energy whenever the search jumps to an unrelated structure. A real change of electronic state at a given structure shows against its single point, and is then listed as a doubt."}, "known_errors": ["This sort of step missed our check against measurements. Against 6 measured segregation enthalpies on Si(001) and Ge(001), r²SCAN+rVV10 was off by 0.29 eV on average (53% of their mean size), and too low in 4. On the same structures the error was 0.30 eV (53%) in HSE06-D3(BJ), 0.26 eV (47%) in rev-vdW-DF2, 0.28 eV (51%) in RPBE. Of 9 differences over 0.3 eV between those cases, r²SCAN+rVV10 had the right sign in 8, and was off by 0.39 eV (72%) on average. The references are all one laboratory's, from growth that may not have reached equilibrium, and no compound was checked.", "On our structures, mostly of non-metals, VASP's single points repeated 133 of r²SCAN+rVV10's barriers to 0.008 eV on average (1% of their mean size), and 159 reaction energies to 0.012 eV (1%). A finer k-mesh moved such values by under 0.01 eV on average (under 1%), and by 0.17 eV at most.", "Segregation energies can depend more on the k-mesh than that average, where the dopant gives a carrier. A dopant can also give its carrier to the surface's own states, and its energy then needn't have levelled off by the deep reference's layer.", "Energies are electronic ones, extrapolated to no smearing, with no zero-point, thermal or entropy terms and no spin–orbit coupling. They hold for this slab and coverage, and the slab's size wasn't varied for this case."], "doubts": ["Some of these results are doubtful; see the notes after them."], "values": [{"quantity": "segregation energy to the top atomic layer", "definition": "The neutral slab's energy with the Si atom there, less that with it in the fifth atomic layer, so it's negative where the shallower site is favoured. There is one Si atom to 114 Å² of the face, so neither state is the dilute bulk's. A state whose carrier was spread out was also relaxed from the structure and moments of one in which it's trapped.", "eV": {"r²SCAN+rVV10": -0.7, "HSE06-D3(BJ)": -0.74, "rev-vdW-DF2": -0.42, "RPBE": -0.4}, "agreement": "The slab's 3 methods with dispersion agree on the sign, and span 0.32 eV, or 46% of r²SCAN+rVV10's value. RPBE, without dispersion, has the same sign as r²SCAN+rVV10."}, {"quantity": "segregation energy to the second atomic layer", "definition": "As for the value before, at this site.", "eV": {"r²SCAN+rVV10": -0.72, "HSE06-D3(BJ)": -0.77, "rev-vdW-DF2": -0.6, "RPBE": -0.59}, "agreement": "The slab's 3 methods with dispersion agree on the sign, and span 0.17 eV, or 24% of r²SCAN+rVV10's value. RPBE, without dispersion, has the same sign as r²SCAN+rVV10."}, {"quantity": "segregation energy to the third atomic layer", "definition": "As for the value before, at this site.", "eV": {"r²SCAN+rVV10": -0.39, "HSE06-D3(BJ)": -0.44, "rev-vdW-DF2": -0.33, "RPBE": -0.35}, "agreement": "The slab's 3 methods with dispersion agree on the sign, and span 0.11 eV, or 28% of r²SCAN+rVV10's value. RPBE, without dispersion, has the same sign as r²SCAN+rVV10."}, {"quantity": "segregation energy to the fourth atomic layer", "definition": "As for the value before, at this site.", "eV": {"r²SCAN+rVV10": -0.18, "HSE06-D3(BJ)": -0.19, "rev-vdW-DF2": -0.15, "RPBE": -0.15}, "agreement": "The slab's 3 methods with dispersion agree on the sign, and span 0.04 eV, or 22% of r²SCAN+rVV10's value. RPBE, without dispersion, has the same sign as r²SCAN+rVV10."}], "states": {"about": "All of these are r²SCAN+rVV10's, unless a key names another method. An atom's number is its place in the cell, and a bonded neighbour is any atom within about 1.3 times the sum of the covalent radii, which at a saddle can be a mere contact. Atoms' moments are Hirshfeld's. A slab's gap and edges are those of the whole thin slab at its k-points, surface states and underside included, so they aren't the material's own. Those points omit Γ, so they can overstate even the slab's gap, and serve only to compare states. The dipole is the whole cell's, and is positive where its positive end is on top.", "each": [{"state": "Si in the top atomic layer", "formula": "Ga₆₃SiN₆₄H₁₆", "forms_relaxed_by_dft": 1, "bonded_neighbours_Å": {"Si10": "N12 1.72, N7 1.74, N24 1.83"}, "bader_charges_e": {"Si10": 2.37}, "moments_muB": {"cell": 1.0, "Si10": 0.6}, "gap_eV": {"r²SCAN+rVV10": 1.27, "HSE06-D3(BJ)": 1.89}, "band_edges_from_the_vacuum_eV": {"r²SCAN+rVV10": {"highest_filled": -4.52, "lowest_empty": -3.24}, "HSE06-D3(BJ)": {"highest_filled": -4.73, "lowest_empty": -2.84}}, "dipole_e_Å": -0.03, "positions_Å": "N7 4.75 4.58 18.29; Si10 6.37 5.22 18.34; N12 6.37 6.94 18.27; N24 7.29 4.59 16.89"}, {"state": "Si in the second atomic layer", "formula": "Ga₆₃SiN₆₄H₁₆", "forms_relaxed_by_dft": 2, "bonded_neighbours_Å": {"Si22": "N4 1.70, N20 1.79, N24 1.79, N36 1.80"}, "bader_charges_e": {"Si22": 3.15}, "moments_muB": {"cell": 1.0, "Ga5": 0.58}, "gap_eV": {"r²SCAN+rVV10": 0.87, "HSE06-D3(BJ)": 1.34}, "band_edges_from_the_vacuum_eV": {"r²SCAN+rVV10": {"highest_filled": -4.24, "lowest_empty": -3.37}, "HSE06-D3(BJ)": {"highest_filled": -4.31, "lowest_empty": -2.97}}, "dipole_e_Å": -0.13, "positions_Å": "N4 6.47 2.01 18.18; N20 9.00 2.01 16.78; Si22 7.31 2.59 16.81; N24 7.34 4.38 16.78; N36 6.50 2.02 15.31"}, {"state": "Si in the third atomic layer", "formula": "Ga₆₃SiN₆₄H₁₆", "forms_relaxed_by_dft": 2, "bonded_neighbours_Å": {"Si42": "N24 1.74, N39 1.78, N44 1.79, N56 1.80"}, "bader_charges_e": {"Si42": 3.14}, "moments_muB": {"cell": 1.0, "Ga10": 0.56}, "gap_eV": {"r²SCAN+rVV10": 0.9, "HSE06-D3(BJ)": 1.36}, "band_edges_from_the_vacuum_eV": {"r²SCAN+rVV10": {"highest_filled": -4.35, "lowest_empty": -3.45}, "HSE06-D3(BJ)": {"highest_filled": -4.42, "lowest_empty": -3.06}}, "dipole_e_Å": -0.25, "positions_Å": "N24 7.28 4.59 16.62; N39 4.74 4.61 15.21; Si42 6.43 5.19 15.22; N44 6.42 6.98 15.21; N56 7.26 4.61 13.74"}, {"state": "Si in the fourth atomic layer", "formula": "Ga₆₃SiN₆₄H₁₆", "forms_relaxed_by_dft": 3, "bonded_neighbours_Å": {"Si54": "N36 1.76, N56 1.78, N52 1.78, N68 1.79"}, "bader_charges_e": {"Si54": 3.14}, "moments_muB": {"cell": 1.0, "Ga10": 0.52}, "gap_eV": {"r²SCAN+rVV10": 0.55, "HSE06-D3(BJ)": 0.92}, "band_edges_from_the_vacuum_eV": {"r²SCAN+rVV10": {"highest_filled": -4.08, "lowest_empty": -3.53}, "HSE06-D3(BJ)": {"highest_filled": -4.07, "lowest_empty": -3.16}}, "dipole_e_Å": -0.41, "positions_Å": "N36 6.50 2.01 15.07; N52 9.02 2.02 13.62; Si54 7.33 2.61 13.64; N56 7.33 4.39 13.62; N68 6.50 2.02 12.17"}, {"state": "Si in the fifth atomic layer", "formula": "Ga₆₃SiN₆₄H₁₆", "forms_relaxed_by_dft": 3, "bonded_neighbours_Å": {"Si74": "N56 1.76, N71 1.78, N76 1.79, N88 1.79"}, "bader_charges_e": {"Si74": 3.14}, "moments_muB": {"cell": 1.0, "Ga10": 0.49}, "gap_eV": {"r²SCAN+rVV10": 0.49, "HSE06-D3(BJ)": 0.83}, "band_edges_from_the_vacuum_eV": {"r²SCAN+rVV10": {"highest_filled": -4.08, "lowest_empty": -3.59}, "HSE06-D3(BJ)": {"highest_filled": -4.05, "lowest_empty": -3.23}}, "dipole_e_Å": -0.55, "positions_Å": "N56 7.26 4.60 13.47; N71 4.74 4.60 12.03; Si74 6.42 5.19 12.04; N76 6.42 6.98 12.03; N88 7.26 4.61 10.56"}]}, "notes_on_the_results": {"doubts": ["In the deep reference an unpaired carrier is trapped on Ga10, 6.5 Å from the dopant. So that is no neutral dopant in the bulk, and each value depends on the reference's depth, through the two charges' attraction."]}, "run_times": ["r²SCAN+rVV10 relaxation in our DFT code, with the learned potential PET-MAD choosing the steps, 11 runs (144 atoms): 266 to 2,444 s each on 16 vCPUs (AMD EPYC, Intel Xeon).", "r²SCAN+rVV10 single point in our DFT code, with a search for lower electronic states, 11 runs (144 atoms): 175 to 759 s each on 16 vCPUs (AMD EPYC, Intel Xeon).", "rev-vdW-DF2 single point in our DFT code, with a search for lower electronic states, 5 runs (144 atoms): 140 to 525 s each on 16 vCPUs (AMD EPYC, AMD EPYC 9755, Intel Xeon, Intel Xeon 6975P-C).", "RPBE single point in our DFT code, with a search for lower electronic states, 5 runs (144 atoms): 139 to 533 s each on 16 vCPUs (AMD EPYC, AMD EPYC 9755, Intel Xeon, Intel Xeon 6975P-C).", "HSE06-D3(BJ) single point in our DFT code, with a search for lower electronic states, 5 runs (144 atoms): 485 to 883 s each on 32 vCPUs (AMD EPYC, Intel Xeon).", "ωB97M-V single point in our DFT code, with a search for lower electronic states (144 atoms): 3,307 s on 32 vCPUs (AMD EPYC 9755)."]}